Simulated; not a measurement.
{"formula": "SrRh2GeSi", "space_group": "P4/nmm", "property": "band gap", "method": {"name": "HSE06, without phonons or spin–orbit coupling", "program": "dft", "known_error": "In our tests HSE06 closed several narrow gaps, of up to 0.3 eV, and an optical one of 0.75 eV. A zero can also be false where the real crystal has a lower symmetry."}, "values": {"band_gap_eV": 0.0}, "structure": {"origin_choice": 2, "cell": {"a": 4.257, "c": 9.966}, "sites": [["Sr", "2c", 0.25, 0.25, 0.2504], ["Rh", "2a", 0.75, 0.25, 0], ["Rh", "2c", 0.25, 0.25, 0.6343], ["Ge", "2b", 0.75, 0.25, 0.5], ["Si", "2c", 0.25, 0.25, 0.8809]], "relaxed_in": "r²SCAN", "starting_structure": "a calculated one from the Open Quantum Materials Database"}, "ground_state": {"method": "r²SCAN", "program": "dft", "energy_above_hull_meV_per_atom": 92, "band_gap_eV": 0.0, "magnetic_order": "none"}, "notes_on_the_results": {"notes": ["The remaining notes are on the crystal's structure and ground state.", "The crystal lies 92 meV per atom above another structure of this formula, one from OQMD in space group I4mm."]}, "run_times": {"this_property": ["HSE06 single point with band energies (10 atoms, 147 k-points, bands at 8 k-points): 41 s on 16 vCPUs (Intel Xeon)."]}}